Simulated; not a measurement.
{"formula": "Pd2PtGe2", "space_group": "Cmc2_1", "property": "Bader charges", "method": {"name": "r²SCAN, with Bader's analysis of the density", "program": "our DFT code", "known_error": "In our tests on over 100 crystals, our DFT code's and VASP's mean charges of an element differed by 0.01 e in the median, and by about 0.3 e at most, in perchlorates, where our DFT code's match a calculation with all the electrons."}, "notes": ["Sites are numbered by element in the order of the structure's list, and are given only where an element's atoms differ by 0.05 e or more.", "A Bader charge is not an oxidation state: in a salt it's usually smaller, and in an alloy it also counts how the atoms share the space.", "Our own script averages the atoms' charges, and gives any maximum of the density on a bond between two like atoms of a non-metal or metalloid to those atoms.", "Electrons between the atoms, as in an electride, count as an atom's unless the density has a maximum there.", "The values leave out spin–orbit coupling."], "structure": {"cell": {"a": 3.773, "b": 13.887, "c": 6.098}, "sites": [["Pd", "4a", 0, 0.0362, 0], ["Pd", "4a", 0, 0.1581, 0.3664], ["Pt", "4a", 0, 0.353, 0.2277], ["Ge", "4a", 0, 0.2161, 0.9531], ["Ge", "4a", 0, 0.4596, 0.7879]], "relaxed_in": "r²SCAN", "starting_structure": "a calculated one from the Alexandria database"}, "values": {"mean_charges_e": {"Pd": -0.24, "Pt": -0.56, "Ge": 0.52}, "charges_of_unlike_sites_e": {"Ge1": 0.61, "Ge2": 0.44}, "mean_basin_volumes_Å3": {"Pd": 16.3, "Pt": 19.7, "Ge": 13.8}}, "ground_state": {"method": "r²SCAN", "program": "our DFT code", "energy_above_hull_meV_per_atom": 94, "magnetic_order": "none"}, "run_times": {"this_property": ["Our DFT code, r²SCAN single point with Bader charges (10 atoms, 600 k-points): 57 s on 4 vCPUs (AMD EPYC)."]}}